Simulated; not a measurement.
{"formula": "La4IrSi3", "space_group": "Pmm2", "property": "orbital make-up of the electronic states", "method": {"name": "r²SCAN, with Löwdin's projections of the states", "program": "our DFT code", "known_error": "In our tests on 61 crystals, our DFT code and VASP agreed within 0.05 eV on a centre and 1 point on a share nine times in ten, but another choice of orbitals often changes a share by 10 to 60% of itself, and typically moves a centre by 0.1 eV, or by 0.3 for an early metal's d and 0.7 for a metal's p."}, "notes": ["Our DFT code projects the states on free atoms' orbitals, made orthogonal by Löwdin's method, and our own script averages over energy, so counts and shares are approximate.", "A shell's centre is the mean energy of the middle 80% of its filled states, over all its element's atoms, and its marks are the means around their 10% and 90% points. Its count includes its share of the bonds, so a formally empty shell has one too.", "Energies are from the Fermi level, and states are counted down to −12 eV, or −17 for La 5d and Si 3p. A shell may have gaps between its marks, so its centre is a mean and needn't be a level. Weight in a distant band can pull a mark far out, and the centre too.", "Densities of states are of both spins, and are converged to about 5%, except beside narrow peaks and in dips. Those at the Fermi level are averaged over about 0.1 eV, so beside a steep edge they take in its tail.", "The rest of the states lies in shells that aren't named, such as most elements' outer s, or in no orbital, as between the atoms. Most metals' empty p shells aren't projected on, so their neighbours' counts and shares take in part of that weight.", "The d shell of La is wide enough to take in part of the neighbours' states, so its weight in the filled states and at the Fermi level can be too high.", "The f shell of La is empty in the free atom, so its count is mixed in from other states, and its weight in the filled states and at the Fermi level depends much on the projection.", "These states are calculated without spin–orbit coupling, which would split Ir 5d.", "The remaining notes are on the crystal's structure and ground state.", "r²SCAN can give a metal moments that are too large, or that the real one lacks, and can choose the wrong order."], "caution": "The crystal's structure or ground state is in some doubt; see the notes after the results.", "structure": {"cell": {"a": 4.038, "b": 4.484, "c": 11.328}, "sites": [["La", "1a", 0, 0, 0], ["La", "1b", 0, 0.5, 0.4957], ["La", "1c", 0.5, 0, 0.7085], ["La", "1d", 0.5, 0.5, 0.2198], ["Ir", "1a", 0, 0, 0.2834], ["Si", "1b", 0, 0.5, 0.7886], ["Si", "1c", 0.5, 0, 0.4109], ["Si", "1d", 0.5, 0.5, 0.9172]], "relaxed_in": "r²SCAN", "starting_structure": "a calculated one from the Alexandria database"}, "values": {"filled_shells": {"La 5d": {"electrons_per_atom": 2.2, "centre_eV": -2.0, "lower_mark_eV": -6.0, "upper_mark_eV": -0.3}, "La 4f": {"electrons_per_atom": 0.2, "centre_eV": -1.65, "lower_mark_eV": -4.4, "upper_mark_eV": -0.2}, "Ir 5d": {"electrons_per_atom": 8.0, "centre_eV": -2.7, "lower_mark_eV": -3.8, "upper_mark_eV": -1.3}, "Si 3p": {"electrons_per_atom": 2.8, "centre_eV": -2.7, "lower_mark_eV": -5.6, "upper_mark_eV": -0.8}}, "states_at_the_fermi_level_per_eV_per_atom": 0.7, "mean_states_per_eV_per_atom_in_ranges_from_the_fermi_level": {"−1.5 to 0 eV": 0.62, "−0.3 to 0 eV": 0.72, "0 to 0.3 eV": 0.76, "0 to 1.5 eV": 0.86}, "shares_at_the_fermi_level_percent": {"La 5d": 52, "Si 3p": 18, "Ir 5d": 8, "La 4f": 7, "the rest": 15}, "states_at_the_fermi_level_per_eV_per_atom_of_its_element": {"La 5d": 0.73, "La 4f": 0.094, "Ir 5d": 0.45, "Si 3p": 0.34}}, "ground_state": {"method": "r²SCAN", "program": "our DFT code", "energy_above_hull_meV_per_atom": 72, "magnetic_order": "ferromagnetic", "kind_of_order_is_decided_in_this_method": false}, "notes_on_the_results": {"notes": ["Within 1.5 eV of the Fermi level the density of states, per eV and atom and averaged over about 0.1 eV, is highest (1.16) at +0.80 eV. Within 1.5 eV of the Fermi level it is lowest (0.41) at −1.30 eV.", "The remaining notes are on the crystal's structure and ground state.", "The magnetic order is undecided, since the lowest states are too close to rank with confidence."]}, "run_times": {"this_property": ["Our DFT code, r²SCAN single point with density of states (8 atoms, 288 k-points, 1,440-point k-mesh for the density of states, spin-polarised): 2.7 min on 16 vCPUs (Intel Xeon)."]}}